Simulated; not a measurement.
{"formula": "CoPdGe4", "space_group": "R-3m", "property": "orbital make-up of the electronic states", "method": {"name": "r²SCAN, with Löwdin's projections of the states", "program": "our DFT code", "known_error": "In our tests on 61 crystals, our DFT code and VASP agreed within 0.05 eV on a centre and 1 point on a share nine times in ten, but another choice of orbitals often changes a share by 10 to 60% of itself, and typically moves a centre by 0.1 eV, or by 0.3 for an early metal's d and 0.7 for a metal's p."}, "notes": ["Our DFT code projects the states on free atoms' orbitals, made orthogonal by Löwdin's method, and our own script averages over energy, so counts and shares are approximate.", "A shell's centre is the mean energy of the middle 80% of its filled states, over all its element's atoms, and its marks are the means around their 10% and 90% points. Its count includes its share of the bonds, so a formally empty shell has one too.", "Energies are from the Fermi level, and states are counted down to −12 eV, or −17 for Ge 4s and Ge 4p. A shell may have gaps between its marks, so its centre is a mean and needn't be a level. Weight in a distant band can pull a mark far out, and the centre too.", "Densities of states are of both spins, and are converged to about 5%, except beside narrow peaks and in dips. Those at the Fermi level are averaged over about 0.1 eV, so beside a steep edge they take in its tail.", "The rest of the states lies in shells that aren't named, such as most elements' outer s, or in no orbital, as between the atoms. Most metals' empty p shells aren't projected on, so their neighbours' counts and shares take in part of that weight.", "The remaining notes are on the crystal's structure and ground state.", "r²SCAN puts the magnetic metals Cr, Fe and Co too low in energy beside many of their compounds, so one that has been made can seem unstable, most of all where that element is among its competing phases."], "values": {"filled_shells": {"Co 3d": {"electrons_per_atom": 8.0, "centre_eV": -1.96, "lower_mark_eV": -4.0, "upper_mark_eV": -0.8}, "Pd 4d": {"electrons_per_atom": 9.2, "centre_eV": -4.08, "lower_mark_eV": -6.1, "upper_mark_eV": -2.4}, "Ge 4s": {"electrons_per_atom": 1.5, "centre_eV": -8.79, "lower_mark_eV": -11.8, "upper_mark_eV": -2.7}, "Ge 4p": {"electrons_per_atom": 2.6, "centre_eV": -4.11, "lower_mark_eV": -9.2, "upper_mark_eV": -0.9}}, "states_at_the_fermi_level_per_eV_per_atom": 0.31, "mean_states_per_eV_per_atom_in_ranges_from_the_fermi_level": {"−1.5 to 0 eV": 0.62, "−0.3 to 0 eV": 0.35, "0 to 0.3 eV": 0.3, "0 to 1.5 eV": 0.4}, "shares_at_the_fermi_level_percent": {"Ge 4p": 46, "Co 3d": 25, "Ge 4s": 15, "Pd 4d": 9, "the rest": 5}, "states_at_the_fermi_level_per_eV_per_atom_of_its_element": {"Co 3d": 0.47, "Pd 4d": 0.16, "Ge 4s": 0.072, "Ge 4p": 0.21}}, "structure": {"cell": {"a": 3.976, "c": 21.409}, "sites": [["Co", "3a", 0, 0, 0], ["Pd", "3b", 0, 0, 0.5], ["Ge", "6c", 0, 0, 0.1122], ["Ge", "6c", 0, 0, 0.3731]], "relaxed_in": "r²SCAN", "starting_structure": "a guess, made by putting other elements into a known structure and scaling its cell"}, "ground_state": {"method": "r²SCAN", "program": "our DFT code", "energy_above_hull_meV_per_atom": 101, "magnetic_order": "none"}, "notes_on_the_results": {"notes": ["Within 1.5 eV of the Fermi level the density of states, per eV and atom and averaged over about 0.1 eV, is highest (1.18) at the lower end of that range. Within 1.5 eV of the Fermi level it is lowest (0.28) at +0.15 eV."]}, "run_times": {"this_property": ["Our DFT code, r²SCAN single point with density of states (6 atoms, 11×11×11 k-mesh, 19×19×19 k-mesh for the density of states): 17 s on 16 vCPUs (AMD EPYC)."]}}